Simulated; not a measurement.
{"step": "CF4* → CF3* + F*", "face": "Rh(111)", "about": "Part of a network of reactions for the thermal atomic layer deposition of Rh on itself. The slab was cut from the crystal at rev-vdW-DF2's lattice (a = 3.811 Å), and is 6.6 Å thick, with its lowest 50% of atoms held. In rev-vdW-DF2's tests of this slab with Cl, CO and an adatom, a finer k-mesh than the energies' moved an energy of adsorption by up to 0.01 eV (0.6%), a wider cell (where the site was the same) by 0.04 eV (2.1%), and more held layers by 0.06 eV (3.0%), where the percentages are of those energies' mean size. The clean slab has no moment in rev-vdW-DF2, but r²SCAN+rVV10 has a magnetic state that is 3 meV an atom lower, which isn't used.", "method": "Plane-wave PAW DFT in our DFT code. rev-vdW-DF2 made the structures and vibrations, from starts that learned potentials proposed, and r²SCAN+rVV10, optB88-vdW and RPBE are single points on those structures. optB88-vdW is close kin to rev-vdW-DF2, so their agreement shows little, and RPBE has no dispersion, so it binds large fragments too weakly. A star marks what is adsorbed. Each fragment is alone in its cell on a clean face, where a film that grows is crowded and rough. Energies are electronic, with no zero-point energy unless they say so. The slab is Rh64, with its lowest 32 atoms held, in a cell of 1.01 nm² by 25 Å, with a dipole correction. Its k-mesh is 2×2 shifted for structures and 3×3 shifted for energies, which are extrapolated from a Gaussian smearing of 0.2 eV. Each energy had a search for lower electronic states. rev-vdW-DF2's also tested for a magnet, and the other methods have spin only where it found one. Wavenumbers are with the slab held still, so by the reduced mass the stretch of a bond to one of its atoms is too low, by up to about half where that atom is much the lighter. Reactants and products are each at their lowest found, and apart, from runs that aren't among those timed here. Free molecules and solids were relaxed in rev-vdW-DF2 too, in cells and meshes of their own, and each method has one cutoff for them and the slab. Atoms count as bonded within 1.22 times the sum of their covalent radii plus 0.1 Å, and hollows of different stacking aren't told apart.", "search": "The learned potential PET-MAD began 18 scans and 40 guesses with the bonds half made, and refined the lowest, which it also tried at 24 other places. Another learned potential climbed from 32 copies of the lowest tops. DFT tried 4 of the lowest paths, and a lower one may exist. Moves between sites and conformers are taken to be faster than the step. One calculator jumped between all these structures, which is the likely cause of any warning on its trajectory's energy.", "known_errors": ["Against 15 barriers of small molecules on Ru, Rh, Ir and NiAl, derived from measurements (three are those of functionals that match molecular beams, one of them RPBE), the mean absolute error was 0.41 eV (46% of the mean size) in rev-vdW-DF2, 0.50 (55%) in r²SCAN+rVV10, 0.35 (39%) in optB88-vdW and 0.16 (18%) in RPBE. On average rev-vdW-DF2 put the 7 from the gas 0.56 eV (77%) too low, the 5 splittings on the surface 0.29 eV (31%) too low and the 3 recombinations 0.28 eV (22%) too high. In rev-vdW-DF2, 29 differences between them of over 0.2 eV (0.87 on average) were 58% off, and 86% had the right sign. So rev-vdW-DF2 missed our pass mark (0.2 eV and 25%, with differences under 50% off and 85% right in sign). RPBE met it. Trends between faces are barely tested. No measured case had a halogen, a precursor or a large ligand, or was on Mo or a silicide.", "A random 162 steps were searched again on PET-MAD alone, about three times as hard and from another seed. In rev-vdW-DF2 its top was over 0.1 eV lower (about 14% of a typical barrier) in 24, and that much higher in 11. Only 10 of the lower ones were converged saddles that lead to the products, and those were at most 0.5 eV lower.", "As a test of the program alone, VASP made r²SCAN+rVV10 single points on the same structures for 1099 steps of smaller fragments without spin. Its barriers differed from our DFT code's by a mean 0.004 eV (0.6% of their mean size), and by at most 0.03."], "outcome": "The top is a saddle that was converged on DFT's forces, with a negative curvature along its mode. DFT relaxations from its two sides gave the structures before and after it. Those could stop at 0.05 eV/Å, so either may be a shelf and no true minimum.", "top_above_the_reactants_eV": {"rev-vdW-DF2": 2.05, "r²SCAN+rVV10": 2.27, "optB88-vdW": 1.96, "RPBE": 2.18, "range": "0.31 eV, 15% of their mean size (0.31 eV without RPBE)"}, "top_above_the_free_molecule_eV": {"rev-vdW-DF2": 1.89, "r²SCAN+rVV10": 2.03, "optB88-vdW": 1.73, "RPBE": 2.26, "range": "0.53 eV, 27% of their mean size (0.30 eV without RPBE)", "signs": "agree"}, "reaction_energy_eV": {"rev-vdW-DF2": -0.13, "r²SCAN+rVV10": -0.36, "optB88-vdW": -0.21, "RPBE": 0.38, "range": "0.74 eV, 274% of their mean size (0.23 eV without RPBE)", "signs": "differ, but only by RPBE's"}, "rates": {"about": "By transition-state theory, at kT/h over the highest in free energy of the top and the two sides, with no tunnelling, diffusion or count of equivalent paths. Where two fragments meet, a constant is per site, and is to be multiplied by both coverages. The adsorbate's atoms vibrate harmonically on a rigid slab, with imaginary modes and those under 50 cm⁻¹ raised to that, which understates the entropy of what is loosely bound.", "°C": [200, 300, 400], "forward": {"rev-vdW-DF2_zero_point_change_to_the_top_eV": -0.1, "rev-vdW-DF2_prefactor_over_the_top_at_300_°C_per_s": "2.0e+13", "log10_rate_constant_per_s": {"rev-vdW-DF2": [-7.6, -3.9, -1.2], "r²SCAN+rVV10": [-10.0, -5.9, -2.9], "optB88-vdW": [-6.6, -3.1, -0.6], "RPBE": [-9.0, -5.0, -2.2], "range": [3.4, 2.8, 2.3], "range_without_RPBE": [3.4, 2.8, 2.3]}}, "backward": {"rev-vdW-DF2_zero_point_change_to_the_top_eV": -0.01, "rev-vdW-DF2_prefactor_over_the_top_at_300_°C_per_s": "7.0e+13", "log10_rate_constant_per_s": {"rev-vdW-DF2": [-9.3, -5.2, -2.4], "r²SCAN+rVV10": [-14.1, -9.2, -5.8], "optB88-vdW": [-9.2, -5.1, -2.3], "RPBE": [-5.2, -1.9, 0.5], "range": [8.9, 7.3, 6.3], "range_without_RPBE": [4.9, 4.1, 3.5]}}, "from_the_gas": {"about": "Of an ideal gas that is trapped at every collision, and then either leaves or takes this step, on 15 sites a nm².", "collisions_per_site_and_s_at_10_Pa": [8600.0, 7800.0, 7200.0], "log10_chance_per_collision": {"rev-vdW-DF2": [-21.0, -17.3, -14.7], "r²SCAN+rVV10": [-22.4, -18.5, -15.8], "optB88-vdW": [-19.2, -15.9, -13.5], "RPBE": [-24.9, -20.6, -17.5], "range": [5.7, 4.7, 4.0], "range_without_RPBE": [3.2, 2.6, 2.3]}}}, "in_rev-vdW-DF2": {"apart": {"CF4*": "no bond to the slab", "F*": "F to 3 Rh", "CF3*": "C to 1 Rh"}, "along_the_path": {"before": {"eV_against_the_top_on_the_structures_mesh": -2.04, "parting_C2–F3_Å": 1.34, "bonded": "no bond to the slab"}, "top": {"eV_against_the_top_on_the_structures_mesh": 0.0, "parting_C2–F3_Å": 2.33, "bonded": "F to 1 Rh"}, "after": {"eV_against_the_top_on_the_structures_mesh": -2.18, "parting_C2–F3_Å": 4.17, "bonded": "C to 1 Rh; F to 3 Rh"}}, "at_the_top": {"bonds_to_the_slab_Å": {"F3–Rh(s)": [1.98]}, "own_bonds_Å": {"F1–C2": 1.32, "C2–F4": 1.32, "C2–F5": 1.33}, "bader_charge_e": -0.51, "bader_charges_e": {"F1": -0.63, "C2": 1.95, "F3": -0.59, "F4": -0.61, "F5": -0.63}, "work_function_eV": {"clean": 5.43, "with_it": 5.58}, "d_band_centre_of_the_bonded_atoms_when_clean_eV": -1.77, "moment_of_the_cell_μB": 0.69, "largest_move_of_a_slab_atom_Å": 0.06, "wavenumbers_cm-1": "123i 11 26 37 49 56 89 104 406 484 496 645 877 1168 1215", "structure_Å": "F1 0.00 0.00 3.40; C2 1.12 -0.70 3.39; F3 2.44 0.68 2.04; F4 1.88 -0.43 4.43; F5 0.89 -2.01 3.29; Rh(s) 2.41 0.70 0.06"}}, "notes": ["No barrier was sought between the gas and its adsorbed state."], "doubts": ["Some of these results are doubtful; see the notes after them."], "notes_on_the_results": {"doubts": ["The top has a moment, but r²SCAN+rVV10 would make the whole slab a magnet. So that method ran without spin, and its energy includes rev-vdW-DF2's change with spin, of -0.18 eV."]}, "run_times": ["a search for a fragment's poses with the learned potential PET-MAD (69 atoms): 358 s on 16 vCPUs (AMD EPYC).", "a search for a step's saddles with the learned potential PET-MAD (69 atoms): 1,142 s on 16 vCPUs (AMD EPYC).", "rev-vdW-DF2 search for a saddle and its ends in our DFT code, with the learned potential PET-MAD choosing the steps, 3 runs (69 atoms): 802 to 1,827 s each on 16 vCPUs (AMD EPYC).", "rev-vdW-DF2 relaxation of a slab in our DFT code (64 atoms): 27 s on 16 vCPUs (AMD EPYC).", "rev-vdW-DF2 single point on a slab in our DFT code, with a search for lower electronic states, 6 runs (64 to 69 atoms): 18 to 428 s each on 16 vCPUs (AMD EPYC, Intel Xeon).", "r²SCAN+rVV10 single point on a slab in our DFT code, with a search for lower electronic states, 3 runs (64 to 69 atoms): 101 to 251 s each on 16 vCPUs (AMD EPYC, Intel Xeon).", "optB88-vdW single point on a slab in our DFT code, with a search for lower electronic states, 3 runs (64 to 69 atoms): 40 to 300 s each on 16 vCPUs (AMD EPYC).", "RPBE single point on a slab in our DFT code, with a search for lower electronic states, 3 runs (64 to 69 atoms): 29 to 1,212 s each on 16 vCPUs (AMD EPYC, Intel Xeon).", "searches for saddles and their ends with a learned potential, and not DFT (69 atoms): 31 s on one shared H100.", "rev-vdW-DF2 force constants of an adsorbate by finite differences in our DFT code, 2 runs (69 atoms): 1,461 to 2,349 s each on 16 vCPUs (Intel Xeon)."]}